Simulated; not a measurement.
{"formula": "MnRhGa2", "space_group": "P4/mmm", "property": "orbital make-up of the electronic states", "method": {"name": "r²SCAN, with Löwdin's projections of the states", "program": "our DFT code", "known_error": "In our tests on 61 crystals, our DFT code and VASP agreed within 0.05 eV on a centre and 1 point on a share nine times in ten, but another choice of orbitals often changes a share by 10 to 60% of itself, and typically moves a centre by 0.1 eV, or by 0.3 for an early metal's d and 0.7 for a metal's p."}, "notes": ["Our DFT code projects the states on free atoms' orbitals, made orthogonal by Löwdin's method, and our own script averages over energy, so counts and shares are approximate.", "A shell's centre is the mean energy of the middle 80% of its filled states, over all its element's atoms, and its marks are the means around their 10% and 90% points. Its count includes its share of the bonds, so a formally empty shell has one too.", "Energies are from the Fermi level, and states are counted down to −12 eV, or −17 for Ga 4s and Ga 4p. A shell may have gaps between its marks, so its centre is a mean and needn't be a level. Weight in a distant band can pull a mark far out, and the centre too.", "Densities of states are of both spins, and are converged to about 5%, except beside narrow peaks and in dips. Those at the Fermi level are averaged over about 0.1 eV, so beside a steep edge they take in its tail.", "The rest of the states lies in shells that aren't named, such as most elements' outer s, or in no orbital, as between the atoms. Most metals' empty p shells aren't projected on, so their neighbours' counts and shares take in part of that weight.", "The remaining notes are on the crystal's structure and ground state.", "r²SCAN can give a metal moments that are too large, or that the real one lacks, and can choose the wrong order."], "values": {"filled_shells": {"Mn 3d": {"electrons_per_atom": 5.8, "centre_eV": -2.4, "lower_mark_eV": -4.3, "upper_mark_eV": -0.6}, "Rh 4d": {"electrons_per_atom": 8.4, "centre_eV": -2.88, "lower_mark_eV": -5.5, "upper_mark_eV": -1.1}, "Ga 4s": {"electrons_per_atom": 1.1, "centre_eV": -7.61, "lower_mark_eV": -10.1, "upper_mark_eV": -3.4}, "Ga 4p": {"electrons_per_atom": 2.2, "centre_eV": -4.25, "lower_mark_eV": -8.5, "upper_mark_eV": -1.0}}, "states_at_the_fermi_level_per_eV_per_atom": 0.37, "mean_states_per_eV_per_atom_in_ranges_from_the_fermi_level": {"−1.5 to 0 eV": 0.59, "−0.3 to 0 eV": 0.47, "0 to 0.3 eV": 0.32, "0 to 1.5 eV": 0.4}, "shares_at_the_fermi_level_percent": {"Mn 3d": 39, "Ga 4p": 25, "Rh 4d": 24, "Ga 4s": 5, "the rest": 6}, "states_at_the_fermi_level_per_eV_per_atom_of_its_element": {"Mn 3d": 0.58, "Rh 4d": 0.35, "Ga 4s": 0.04, "Ga 4p": 0.19}}, "structure": {"cell": {"a": 2.893, "c": 6.579}, "sites": [["Mn", "1a", 0, 0, 0], ["Rh", "1b", 0, 0, 0.5], ["Ga", "2h", 0.5, 0.5, 0.2586]], "relaxed_in": "r²SCAN", "starting_structure": "a calculated one from the Alexandria database"}, "ground_state": {"method": "r²SCAN", "program": "our DFT code", "energy_above_hull_meV_per_atom": 66, "magnetic_order": "ferromagnetic"}, "notes_on_the_results": {"notes": ["Within 1.5 eV of the Fermi level the density of states, per eV and atom and averaged over about 0.1 eV, is highest (0.84) at the lower end of that range. Within 1.5 eV of the Fermi level it is lowest (0.30) at +0.25 eV."]}, "run_times": {"this_property": ["Our DFT code, r²SCAN single point with density of states (4 atoms, 864 k-points, 5,290-point k-mesh for the density of states, spin-polarised): 49 s on 4 vCPUs (AMD EPYC)."]}}